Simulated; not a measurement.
{"formula": "VWAl", "space_group": "Cmcm", "property": "electric field gradients and quadrupole couplings", "method": {"name": "r²SCAN", "program": "dft", "known_error": "In our tests on 74 crystals, 83 quadrupole couplings of various elements lay typically 10% from the measured ones, and within 25% four times in five, though small ones can be far off."}, "notes": ["The gradients are for atoms at rest. Vzz is the tensor's principal value of largest size. A coupling is the size of eQVzz/h, for the isotope's tabulated quadrupole moment Q (Stone, IAEA, INDC(NDS)-0833, 2021).", "Spin–orbit coupling is left out, which can move the gradients at and beside W. In our tests it moved some heavy elements' by next to nothing, and Bi's in Bi₂Se₃ by over half.", "We haven't compared a gradient at W with measurement, so the known error doesn't cover it."], "caution": "Some of these results are doubtful; see the notes after them.", "values": {"sites": {"V": {"Vzz_1e21_V_per_m2": 3.94, "asymmetry": 0.48, "isotope": "51V", "quadrupole_coupling_size_MHz": 4.95, "highest_NQR_line_MHz": 1.04}, "W": {"Vzz_1e21_V_per_m2": 11.7, "asymmetry": 0.26}, "Al": {"Vzz_1e21_V_per_m2": -2.35, "asymmetry": 0.3, "Vzz_axis": "along b", "isotope": "27Al", "quadrupole_coupling_size_MHz": 8.32, "highest_NQR_line_MHz": 2.45}}}, "structure": {"cell": {"a": 3.135, "b": 12.997, "c": 4.271}, "sites": [["V", "4c", 0, 0.0832, 0.25], ["W", "4c", 0, 0.4152, 0.25], ["Al", "4c", 0, 0.747, 0.25]], "relaxed_in": "r²SCAN", "starting_structure": "a calculated one from the Alexandria database"}, "ground_state": {"method": "r²SCAN", "program": "dft", "energy_above_hull_meV_per_atom": 91, "magnetic_order": "none"}, "notes_on_the_results": {"notes": ["By Löwdin's projections, Al's p orbital along the axis of Vzz holds 0.96 electrons, and the two across it 0.74 each on average. These counts move charge from anions to cations, so they compare only between sites with like neighbours, and to about 0.03 electron. In our tests such counts followed large changes of a gradient, but not always those of about 10%.", "At V and W, a coarser mesh of k-points may change the gradient by up to a quarter, or by 0.04 × 10²¹ V/m² where it is small."]}, "run_times": {"this_property": ["r²SCAN single point with electric field gradients, 2 runs (6 atoms): 14 s (2,304 k-points) and 20 s (4,800 k-points) on 16 vCPUs (Intel Xeon).", "r²SCAN single point (6 atoms, 960 k-points): 23 s on 4 vCPUs (Intel Xeon).", "Together these used 11 vCPU-minutes."]}}